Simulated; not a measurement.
{"formula": "YCuOSe", "space_group": "P4/nmm", "property": "relaxed structure and formation energy", "method": {"name": "r²SCAN", "program": "dft", "known_error": "On compounds other than oxides and halides in our tests, it missed measured formation enthalpies by 0.06 eV per atom and volumes by 1.6% on average. Its competing phases and elements may have used any of our builds. Put on one zero, their energies agreed within 0.13 meV per atom in nine of ten, but about one magnetic run in fifty ended in another state."}, "notes": ["A learned potential took the relaxation's first steps, and DFT finished it. No distortion of lower symmetry was looked for, except any that an order of spins or orbitals brings, so the crystal may be unstable against one.", "The hull is built from a list of measured and predicted phases of these elements, in the same method. Most of those were relaxed by a learned potential and then loosely by DFT, which in a few left the potential's cell as it was.", "In our tests the cohesive energies of 22 transition metals missed by 0.4 eV per atom on average, and a compound carries its elements' errors in proportion.", "Our list of phases has no other structure of this formula, so none was compared.", "r²SCAN puts Cu's and Ag's filled d levels too high, so such a compound's gap is typically 0.6 to 1.1 eV too narrow, and can close."], "structure": {"origin_choice": 2, "cell": {"a": 3.872, "c": 8.737}, "sites": [["Y", "2c", 0.25, 0.25, 0.3723], ["Cu", "2a", 0.75, 0.25, 0], ["O", "2b", 0.75, 0.25, 0.5], ["Se", "2c", 0.25, 0.25, 0.8185]], "relaxed_in": "r²SCAN", "before_relaxation": {"source": "a calculated one from the Materials Cloud three-dimensional crystals database, as copied in the data set Massive Atomic Diversity", "space_group": "P4/nmm", "origin_choice": 2, "cell": {"a": 3.84, "c": 8.58}, "sites": [["Y", "2c", 0.25, 0.25, 0.3701], ["Cu", "2a", 0.75, 0.25, 0], ["O", "2b", 0.75, 0.25, 0.5], ["Se", "2c", 0.25, 0.25, 0.8169]]}}, "values": {"formation_energy_eV_per_atom": -2.184, "energy_above_hull_meV_per_atom": 13, "cohesive_energy_eV_per_atom": 5.53, "band_gap_eV": 1.77, "gap_is_direct": true, "least_direct_gap_eV": 1.77, "density_g_per_cm3": 6.27, "volume_Å3_per_atom": 16.37, "magnetic_order": "none", "dimensions_of_bonding": 3, "is_polar": false, "nearest_neighbours_Å": {"Y–O": 2.23, "Cu–Se": 2.5}, "neighbours": {"Y": "4 O at 2.23 Å and 4 Se at 3.20 Å [1 more Se at 3.90 Å]", "Cu": "4 Se at 2.50 Å and 4 Cu at 2.74 Å [CuSe₄ tetrahedron, angles 101 to 114°]", "O": "4 Y at 2.23 Å", "Se": "4 Cu at 2.50 Å and 4 Y at 3.20 Å"}, "shortest_distances_of_other_pairs_Å": {"Y–Y": 3.53, "Y–Cu": 3.79}, "lowest_mixture_of_other_formulas": [{"formula": "Y2O2Se", "space_group": "P-3m1", "share_of_atoms": 0.625, "formation_energy_eV_per_atom": -3.421, "structure_is_from": "the Materials Project"}, {"formula": "Cu3Se2", "space_group": "P-42_1m", "share_of_atoms": 0.312, "formation_energy_eV_per_atom": -0.191, "structure_is_from": "the Materials Project"}, {"formula": "Cu", "share_of_atoms": 0.062}], "energy_above_that_mixture_meV_per_atom": 13}, "measured": ["Measured: optical gap 2.58 eV (polycrystal, bulk).", "Measured: optical gap 2.58 eV (polycrystal, bulk sample).", "Measured: optical gap 2.58 eV (tetragonal, powder, direct, diffuse reflection)."], "notes_on_the_results": {"notes": ["Through its 4 O and 4 Se, Y shares faces with 4 Y, edges with 4 Y and 4 Cu, and corners with 4 Y and 8 Cu. Through its 4 Se, Cu shares edges with 4 Y and 4 Cu, and corners with 8 Y and 4 Cu (Cu–Se–Cu 101°).", "The formation energy is relative to hcp Y (ferromagnetic in r²SCAN, unlike the real metal; the moments lower that metal by about 40 meV per Y atom), fcc Cu, O₂ molecules and trigonal Se.", "The relaxed crystal is itself among the listed phases, one built by analogy with a form of SmCuOSe.", "No moments survive from a start with parallel spins.", "The band gap is direct, at Γ."]}, "run_times": {"relaxation_and_ground_state": ["r²SCAN single point, 2 runs (8 atoms): 6 s (72 k-points, spin-polarised) and 7 s (294 k-points) on 4 vCPUs (AMD EPYC).", "r²SCAN relaxation (8 atoms, 72 k-points, 5 steps): 6 s on 4 vCPUs (AMD EPYC).", "r²SCAN single point with band energies, 2 runs (8 atoms, 72 k-points): 5 s (bands at 3 k-points) and 7 s (bands at 63 k-points) on 4 vCPUs (AMD EPYC).", "Together these used 2.1 vCPU-minutes."]}}